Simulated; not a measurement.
{"film": "Mo", "face": "Mo(110)", "precursor": "Mo(CH2CHCH2)4", "co_reactants": ["N2H4"], "about": "A calculated cycle of thermal atomic layer deposition (ALD), in growth on one face of the film itself, so it says nothing of nucleation on another material. Its values are calculated, and use a measurement only where they say so. The precursor and the process may never have been tried, and volatility wasn't calculated. * marks an adsorbed species, (g) a gas and (s) a solid. Formulas show which atoms are joined, and no multiple bonds.", "caveat": "In rev-vdW-DF2's tests of this slab with Cl, CO and an adatom, a finer k-mesh than the energies' moved an energy of adsorption by up to 0.03 eV (1.5%), a wider cell (where the site was the same) by 0.02 eV (0.8%), and more held layers by 0.02 eV (0.9%), where the percentages are of those energies' mean size.", "series": ["Thermal ALD on Mo(110) with N2H4, in which the metal's precursor changes", "Thermal ALD on Mo(110) from Mo(CH2CHCH2)4, in which the co-reactant changes", "Thermal ALD from Mo(CH2CHCH2)4 and N2H4, in which the film or its face changes"], "conditions": "Mo(CH2CHCH2)4 at 10 Pa for 2 s, then N2H4 at 100 Pa for 10 s, each followed by 5 s in vacuum.", "method": {"slab": "The slab was cut from the crystal at rev-vdW-DF2's lattice (a = 3.149 Å), and is 6.7 Å thick, with its lowest 50% of atoms held.", "dft": "Plane-wave PAW DFT in our DFT code. Each adsorbed fragment and each step was calculated alone on a slab about 11 to 14 Å wide. Learned potentials proposed poses and paths, and rev-vdW-DF2 gave the structures and the adsorbates' harmonic vibrations. r²SCAN+rVV10, optB88-vdW and RPBE are single points on those. optB88-vdW is close kin to rev-vdW-DF2, so their agreement shows little. RPBE has no dispersion, and can leave a molecule unbound on those structures, which acts as a false barrier to its landing, so its kinetics means little for bulky precursors.", "network": "The steps were listed by rule: the loss of each ligand, the scissions of small fragments, chosen transfers of H and of ligands, and the ways to volatile products. A step outside that list may be faster. A metal complex or silane that any of our cycles doses is taken only in the pose in which it lands, even where a step makes it on the face. Some have a form that is lower by 0.2 to about 2 eV, so such a step can be far too slow. A larger ligand breaks down only by the one or two routes that a rough search with the learned potential PET-MAD found easiest, and takes H in one order. That choice matters: for one Ru precursor, adding other cycles' carbon fragments cut the growth 7 to 600 times, and the precursor's own deposition thousands of times.", "rates": "Harmonic transition-state theory, on the adsorbates' own modes less a saddle's lowest, with those under 50 cm⁻¹ raised to that, and ideal gases with their full entropy. There's no tunnelling, and equivalent paths count once. Diffusion and a molecule's landing in its adsorbed state are assumed to have no barrier. An atom joins or leaves a solid, with no barrier, as a bare adatom. On a flat face a lone one usually lies well above the solid, so the last ligand may leave more easily at a real step or island. A metal atom can also do so with one of the face's O, as at a kink, and in a further run with one halogen. Either can give etching, which may or may not be real. Where DFT's layers of a compound film's own elements, or of Al or Zn, gather into islands, atoms also pass straight between those and the solids, which can speed etching as well as growth, though a step's values are a lone adatom's. Other atoms first have to leave theirs.", "simulation": "Our own mean-field rate equations, with 15 sites a nm² and nothing fitted to measurements, ran from the clean face for up to 100 cycles. Residues can go on building up for thousands, so even a growth that isn't marked as still changing may later fall, or stop. By-products never return, one with a metal, Si or B but no C or H leaves no faster than its vapour pressure in that functional allows (where it isn't also a reactant, and the calculated solids and 100 Pa of O2 can make it up; RPBE's is often many powers of ten above the others', and can give false etching), and the face keeps its structure. In a cycle, residues stay on top and block the face, and a solid that their chemical potentials favour is only noted. The precursor was also run by itself, on the steps that all its cycles on this face share, and once more with its metal's carbides, nitrides, oxides and phosphides free to grow and one atomic layer of the film within reach. Any carbon of its own can also become graphite, with no barrier, in a third such run, and in no other. In those three its own O, and its N except on a nitride, are crowded as its other fragments are. No other solid has a surface of its own, so the model can miss the growth of an oxide that ends a real window. The cycles ended sooner only where they repeated exactly, or were very slow to integrate. Any others are marked as still changing if their deposit varied by over 5% plus 0.005 atoms a nm² in the last 30, unless they swing. A swing's mean can depend on the time steps. Bare foreign adatoms that are under 1e-20 a site name no solid, unless the face also holds islands of them, or bare carbon chains.", "crowding": "A fragment's binding weakens as in DFT's layers of it, or of one with the same two or more atoms other than H, and steeply beyond the densest, which a small cell can make too sharp for a large ligand. Any other, and NH3, is raised by the layer's spreading pressure times its van der Waals footprint, and if it's volatile by at most its binding. Any attraction in DFT's layers is left out, unless single atoms gather into islands. A gas with a calculated vapour pressure counts as volatile above 1e-4 Pa, a sharp switch that can itself start or stop the growth. Only this cycle's own layers lend their curves, so another cycle on this face may crowd the same fragment differently. A molecule that may lie on top of the layer takes almost no room, so one that evaporates slowly can pile up past a layer. A metal complex's saddle is raised as its reactants are, and any other by the mean of its two sides. There are no hydrogen bonds between unlike species, so NH3 and H2O are hindered too much. In 5678 of our rev-vdW-DF2 calculations of a fragment or a saddle in a layer of another, made after this rule was chosen, the mean rise was 0.52 eV, and 0.80 eV by this rule, whose mean error was 0.50 eV (77% of the rises' mean size). 40% of those layers were of O, CO, Cl or F, and 75% on pure metals. A full layer can jam, since a step's products need their whole size in it, which can give a false lack of growth. Growth can be very sensitive to those sizes: making one residue 7% smaller cut one cycle's a hundredfold, and giving fragments that differ only in H their own sizes, in place of one, moved some onsets by over 200 K, in several functionals alike. The model also assumes that H crowds only H, that bare metal atoms crowd only each other, that a co-reactant's own O, N, halogen, Si, B, Al or Zn species crowd only each other (but for O beside a halide or oxide precursor), and that all the rest crowd each other. In DFT's layers those groups do crowd each other. The assumption stands in for a real layer's defects and for reactions on top of it, so the groups' amounts can add up to more than a real face holds. One further run has a single group. Where a layer was calculated in two cells, and its lone fragment binds more strongly in the wider one than in the narrower, that gain is left out, as is any smaller repulsion."}, "checks_against_measurements": ["This model missed our pass mark against published processes (70% of each outcome right, and temperatures within 50 K, better than guessing their median and 75% in order). So did an earlier version, whose cases guided its changes. It ran at its own doses, on flat faces, and is fitted to no case, but wasn't built blind to any. Growth counted, self-limited or not, at any temperature that the paper tried, unless one foreign solid stayed favoured. The figures are rev-vdW-DF2's. Its new cases are too few for a pass. Of 6 processes that grew the metal, it grew it in 3, but all of those are just old cases with one more dose. In 6 that grew an oxide or a nitride, it grew no metal, but nothing else either. For 7 precursors, its temperatures of decomposition were a mean 219 K from the published ones (42% of the absolute temperature; +162 K with its sign), or 120 K (23%; +40 K) if their carbon can become graphite, against 85 K for guessing their median. Many of the published ones are only upper bounds, and one is disputed. On the old cases, which are no test of the changes, it grew the metal in 19 of the 24 that did (RPBE in 4, and rev-vdW-DF2 in 2 if every adsorbate crowds every other), and wrongly in 3 of the 11 that didn't. It was off by 78 K (16%; +58 K) in 18 lowest reported temperatures of growth, against 47 K for guessing, and by 267 K (50%; +255 K) in 8 of decomposition, or 126 K (24%; +37 K) with graphite, against 86 K. Temperatures outside 50 to 650 °C count as those ends, and without graphite 9 of the 15 precursors didn't decompose below 650 °C. Most of the processes that grew the metal burn the ligands of Ru, Rh or Ir, and none confirms the model's growth from a chloride, or of a silicide or an aluminide.", "Against the tabulated enthalpies of 26 whole reactions of 12 precursors (halides, carbonyls and RuO₄), for each molecule of precursor, the mean absolute error was 1.57 eV (47% of the mean size) in rev-vdW-DF2, 1.59 (47%) in r²SCAN+rVV10, 1.94 (57%) in optB88-vdW and 1.76 (52%) in RPBE. Every one was too far uphill in every method, so the methods' spread doesn't show this error. VASP repeated three of them in all but RPBE, and was a further 0.05 to 0.36 eV uphill (2% to 13% of the error). In rev-vdW-DF2, 93 differences between them of over 0.3 eV (5.1 on average) were 15% off, and 95% had the right sign. So rev-vdW-DF2 missed our pass mark (0.5 eV and 15%). For 3 that burn two precursors' ligands, the mean absolute error was 5.53 eV (8.9% of the mean size) in rev-vdW-DF2, 4.46 (7.1%) in r²SCAN+rVV10, 5.67 (9.1%) in optB88-vdW and 4.88 (7.8%) in RPBE. So rev-vdW-DF2 missed our pass mark (the same).", "Against 15 barriers of small molecules on Ru, Rh, Ir and NiAl, derived from measurements (three are those of functionals that match molecular beams, one of them RPBE), the mean absolute error was 0.41 eV (46% of the mean size) in rev-vdW-DF2, 0.50 (55%) in r²SCAN+rVV10, 0.35 (39%) in optB88-vdW and 0.16 (18%) in RPBE. On average rev-vdW-DF2 put the 7 from the gas 0.56 eV (77%) too low, the 5 splittings on the surface 0.29 eV (31%) too low and the 3 recombinations 0.28 eV (22%) too high. In rev-vdW-DF2, 29 differences between them of over 0.2 eV (0.87 on average) were 58% off, and 86% had the right sign. So rev-vdW-DF2 missed our pass mark (0.2 eV and 25%, with differences under 50% off and 85% right in sign). RPBE met it. Trends between faces are barely tested. No measured case had a halogen, a precursor or a large ligand, or was on Mo or a silicide.", "Against 9 binding energies of H, O and small molecules on Ru, Rh and Ir, derived from measurements, the mean absolute error was 0.33 eV (29% of the mean size) in rev-vdW-DF2, 0.49 (43%) in r²SCAN+rVV10, 0.33 (29%) in optB88-vdW and 0.29 (25%) in RPBE. In rev-vdW-DF2, all of them were too strong. RPBE's error is mostly that of NH₃ and two alkanes, which it binds too weakly or not at all. In rev-vdW-DF2, 7 differences between them of over 0.2 eV (0.61 on average) were 25% off, and 100% had the right sign. So rev-vdW-DF2 missed our pass mark (0.2 eV and 25%, with differences under 50% off and 85% right in sign). Trends between faces are barely tested. No measured case had a halogen, a precursor or a large ligand, or was on Mo or a compound."], "this_network": {"fragments": 43, "steps": {"with a saddle": 61, "with an estimated top": 4, "left out for want of a value": 1}, "layers": 12, "left_out": ["Mo(CH2CHCH2)2* + H* → Mo(CH2CHCH2)* + CH3CHCH2*"]}, "how_steps_are_given": "Each functional's list is the reaction energy and the barrier (electronic, in eV), and log10 of the rate constant per second at 200, 300 and 400 °C. All are for the bare face, and count from reactants that lie apart, so crowding changes them. A rate is the constant times each reactant's coverage, and a landing's is for one site at its dose's pressure. The bonds and the prefactor are rev-vdW-DF2's, and the prefactor goes with the electronic barrier at 300 °C. The lists of fastest steps rank only scissions, chosen transfers and desorption, and not additions or most other reverse steps, which may be faster.", "cycle": {"simulation": "rev-vdW-DF2's at 425 °C", "outcome": "self-limited growth, with solid C favoured", "its last cycle's balance for each Mo atom, to two figures, without traces but with side reactions, which an endless supply of gas can make huge": "Mo(CH2CHCH2)4(g) + 43 N2H4(g) → Mo(s) + 12 HCN(g) + 90 H2(g) + 37 N2(g)", "route": "One closed route along that cycle's net flows, for one unit of Mo. Others run beside it, so its net reaction needn't be the balance.", "net": {"reaction": "Mo(CH2CHCH2)4(g) + 6 N2H4(g) → Mo(s) + 12 HCN(g) + 16 H2(g)", "electronic energy, and free energy at 200, 300 and 400 °C with each gas at 1 bar, in eV": {"rev-vdW-DF2": [13.72, -4.62, -7.56, -10.55], "r²SCAN+rVV10": [15.89, -2.45, -5.39, -8.38], "optB88-vdW": [12.63, -5.71, -8.65, -11.64], "RPBE": [10.82, -7.51, -10.46, -13.45]}, "agreement": "The functionals agree on the sign at 300 °C, where they differ by up to 5.07 eV, or 63% of its mean size.", "by_other_methods": {"about": "Enthalpy at 298 K, partly from measurement. The gases and the solid's free atoms are in each method, in Gaussians, with rev-vdW-DF2's vibrations. The atoms condense by their elements' measured enthalpies of sublimation (CRC Handbook, 2000), and a compound forms from its elements in rev-vdW-DF2. It has no spin–orbit coupling, whose lowering of a heavy atom would put deposition further downhill. No rate or simulation uses it. Against the tabulated enthalpies of 12 reductions of gaseous halides and oxides by H₂, the mean absolute error was 0.46 eV (20% of the mean size) in ωB97M-V, 0.55 (23%) in ωB97M(2) and 0.35 (15%) in CCSD(T). So ωB97M-V missed our pass mark (0.5 eV and 15%). On the 26 reactions by which the slabs' methods were checked, the mean absolute error was 0.72 eV (21% of the mean size) in ωB97M-V, 0.85 (25%) in ωB97M(2) and 0.32 (9.4%) in CCSD(T). On the 3 that burn ligands, the mean absolute error was 1.68 eV (2.7% of the mean size) in ωB97M-V, 1.68 (2.7%) in ωB97M(2) and 0.32 (2.1%) in CCSD(T) (on the 1 that gave a value). No scored case had Rh or Ir.", "enthalpy_at_25_°C_eV": {"CCSD(T)": 6.96, "ωB97M-V": 8.4, "ωB97M(2)": 7.93}}}, "doses": [{"dose": "Mo(CH2CHCH2)4", "sum": "Mo(CH2CHCH2)4(g) → Mo(s) + 10 H2(g) + 6 C2*", "steps": [{"step": "Mo(CH2CHCH2)4(g) → Mo(CH2CHCH2)4*", "rev-vdW-DF2": [-2.42, 0.0, 3.7, 3.7, 3.6], "r²SCAN+rVV10": [-2.95, 0.0, 3.7, 3.7, 3.6], "optB88-vdW": [-2.16, 0.0, 3.7, 3.7, 3.6], "RPBE": [-0.26, 0.0, 3.7, 3.7, 3.6]}, {"step": "Mo(CH2CHCH2)4* → Mo(CH2CHCH2)3(CH2CHCH)* + H*", "rev-vdW-DF2": [-4.42, 0.53, 7.9, 8.7, 9.4], "r²SCAN+rVV10": [-4.67, 0.66, 6.5, 7.6, 8.4], "optB88-vdW": [-4.1, 0.61, 7.1, 8.1, 8.8], "RPBE": [-3.17, 0.92, 3.7, 5.3, 6.4], "bonds_at_the_saddle": "C–H 1.31 Å", "log10_prefactor": 13.4}, {"step": "Mo(CH2CHCH2)3(CH2CHCH)* → Mo(CH2CHCH2)3* + CH2CHCH*", "note": "Its top isn't a converged saddle, but is held where a learned potential's was.", "rev-vdW-DF2": [-0.34, 1.57, -2.0, 0.9, 3.0], "r²SCAN+rVV10": [-0.36, 1.68, -3.2, 0.0, 2.2], "optB88-vdW": [-0.35, 1.44, -0.6, 2.1, 4.0], "RPBE": [-0.66, 1.12, 2.8, 4.9, 6.4], "log10_prefactor": 14.7}, {"step": "Mo(CH2CHCH2)3* → Mo(CH2CHCH2)2* + CH2CHCH2*", "rev-vdW-DF2": [-1.26, 0.07, 12.2, 12.3, 12.4], "r²SCAN+rVV10": [-1.43, 0.07, 12.2, 12.3, 12.4], "optB88-vdW": [-1.13, 0.08, 12.1, 12.2, 12.3], "RPBE": [-1.07, 0.09, 12.0, 12.1, 12.2], "bonds_at_the_saddle": "Mo–C 2.65 Å", "log10_prefactor": 12.9}, {"step": "Mo(CH2CHCH2)2* → Mo(CH2CHCH2)(CH2CHCH)* + H*", "rev-vdW-DF2": [-0.03, 0.62, 7.9, 8.9, 9.6], "r²SCAN+rVV10": [-0.04, 0.68, 7.3, 8.4, 9.1], "optB88-vdW": [-0.09, 0.65, 7.6, 8.7, 9.4], "RPBE": [-0.26, 0.66, 7.5, 8.6, 9.3], "bonds_at_the_saddle": "C–H 1.68 Å", "log10_prefactor": 14.3}, {"step": "Mo(CH2CHCH2)(CH2CHCH)* → Mo(CH2CHCH2)* + CH2CHCH*", "rev-vdW-DF2": [-0.05, 0.9, 3.7, 5.3, 6.4], "r²SCAN+rVV10": [-0.03, 0.95, 3.2, 4.9, 6.1], "optB88-vdW": [-0.02, 0.9, 3.7, 5.3, 6.4], "RPBE": [0.09, 1.02, 2.5, 4.3, 5.6], "bonds_at_the_saddle": "Mo–C 3.18 Å", "log10_prefactor": 13.2}, {"step": "Mo(CH2CHCH2)* → Mo* + CH2CHCH2*", "rev-vdW-DF2": [-0.13, 0.54, 6.8, 7.8, 8.5], "r²SCAN+rVV10": [-0.14, 0.53, 6.8, 7.8, 8.5], "optB88-vdW": [-0.15, 0.51, 7.0, 8.0, 8.6], "RPBE": [-0.2, 0.51, 7.0, 8.0, 8.6], "bonds_at_the_saddle": "Mo–C 3.01 Å", "log10_prefactor": 12.5}, {"step": "CH2CHCH2* → CH2CHCH* + H*", "times": "2", "rev-vdW-DF2": [-0.37, 0.53, 9.2, 10.0, 10.6], "r²SCAN+rVV10": [-0.41, 0.58, 8.7, 9.6, 10.3], "optB88-vdW": [-0.37, 0.54, 9.1, 9.9, 10.5], "RPBE": [-0.35, 0.57, 8.9, 9.7, 10.4], "bonds_at_the_saddle": "C–H 1.76 Å", "log10_prefactor": 14.7}, {"step": "CH2CHCH* → CHCHCH* + H*", "times": "4", "rev-vdW-DF2": [-0.43, 0.39, 10.3, 10.8, 11.2], "r²SCAN+rVV10": [-0.51, 0.4, 10.2, 10.7, 11.1], "optB88-vdW": [-0.37, 0.41, 10.0, 10.6, 11.0], "RPBE": [-0.35, 0.4, 10.1, 10.7, 11.1], "bonds_at_the_saddle": "C–H 1.53 Å", "log10_prefactor": 14.2}, {"step": "CHCHCH* → C2H2* + CH*", "times": "4", "rev-vdW-DF2": [-1.16, 0.17, 11.2, 11.5, 11.7], "r²SCAN+rVV10": [-1.32, 0.15, 11.5, 11.8, 11.9], "optB88-vdW": [-1.18, 0.18, 11.1, 11.5, 11.7], "RPBE": [-1.22, 0.16, 11.4, 11.6, 11.9], "bonds_at_the_saddle": "C–C 1.84 Å", "log10_prefactor": 13.1}, {"step": "C2H2* → CHC* + H*", "times": "4", "rev-vdW-DF2": [-0.03, 1.07, 3.5, 5.3, 6.5], "r²SCAN+rVV10": [-0.08, 1.12, 3.0, 4.8, 6.1], "optB88-vdW": [-0.01, 1.1, 3.2, 5.0, 6.3], "RPBE": [0.01, 1.12, 3.0, 4.9, 6.2], "bonds_at_the_saddle": "C–H 1.69 Å", "log10_prefactor": 14.7}, {"step": "CHC* → C2* + H*", "times": "4", "rev-vdW-DF2": [-0.15, 1.0, 3.8, 5.5, 6.6], "r²SCAN+rVV10": [-0.21, 1.02, 3.6, 5.3, 6.5], "optB88-vdW": [-0.14, 1.05, 3.3, 5.1, 6.3], "RPBE": [-0.1, 1.05, 3.3, 5.0, 6.3], "bonds_at_the_saddle": "C–H 1.39 Å", "log10_prefactor": 14.3}, {"step": "CH* → C* + H*", "times": "4", "rev-vdW-DF2": [-0.01, 1.11, 2.3, 4.2, 5.5], "r²SCAN+rVV10": [-0.03, 1.18, 1.5, 3.5, 4.9], "optB88-vdW": [0.04, 1.17, 3.6, 5.0], "RPBE": [0.16, 1.24, 0.9, 3.0, 4.5], "bonds_at_the_saddle": "C–H 1.53 Å", "log10_prefactor": 13.9}, {"step": "2 C* → C2*", "times": "2", "rev-vdW-DF2": [-0.13, 1.65, -4.3, -1.3, 0.9], "r²SCAN+rVV10": [-0.1, 1.72, -5.0, -1.9, 0.4], "optB88-vdW": [-0.21, 1.57, -3.5, -0.6, 1.4], "RPBE": [-0.35, 1.39, -1.5, 1.1, 2.8], "bonds_at_the_saddle": "C–C 2.06 Å", "log10_prefactor": 13.2}, {"step": "2 H* → H2*, with no saddle by assumption", "times": "10", "note": "Many starts of H2* fell apart as they relaxed on the learned potential PET-MAD, so the simulation lets it split and rejoin with no saddle, beside any path that has one. DFT didn't test that.", "reaction_energy_eV": {"rev-vdW-DF2": 1.01, "r²SCAN+rVV10": 1.13, "optB88-vdW": 0.99, "RPBE": 0.95}}, {"step": "H2* → H2(g)", "times": "10", "rev-vdW-DF2": [0.4, 0.4, 10.5, 11.1, 11.6], "r²SCAN+rVV10": [0.49, 0.49, 9.5, 10.3, 10.9], "optB88-vdW": [0.35, 0.35, 11.0, 11.6, 11.9], "RPBE": [0.21, 0.21, 12.6, 12.8, 13.0], "log10_prefactor": 14.7}, {"step": "Mo* → Mo(s)", "reaction_energy_eV": {"rev-vdW-DF2": -1.12, "r²SCAN+rVV10": -1.18, "optB88-vdW": -1.03, "RPBE": -0.99}}]}, {"dose": "N2H4", "sum": "6 N2H4(g) + 6 C2* → 12 HCN(g) + 6 H2(g)", "steps": [{"step": "N2H4(g) → N2H4*", "times": "6", "rev-vdW-DF2": [-1.73, 0.0, 5.2, 5.1, 5.1], "r²SCAN+rVV10": [-1.88, 0.0, 5.2, 5.1, 5.1], "optB88-vdW": [-1.71, 0.0, 5.2, 5.1, 5.1], "RPBE": [-0.91, 0.0, 5.2, 5.1, 5.1]}, {"step": "N2H4* → NH2NH* + H*", "times": "6", "rev-vdW-DF2": [-1.25, 0.58, 8.2, 9.0, 9.6], "r²SCAN+rVV10": [-1.34, 0.59, 8.1, 8.9, 9.5], "optB88-vdW": [-1.24, 0.63, 7.7, 8.6, 9.2], "RPBE": [-1.12, 0.69, 7.0, 8.0, 8.7], "bonds_at_the_saddle": "N–H 1.30 Å", "log10_prefactor": 14.1}, {"step": "NH2NH* → NHNH* + H*", "times": "6", "rev-vdW-DF2": [-0.79, 0.97, 5.1, 6.6, 7.6], "r²SCAN+rVV10": [-0.88, 1.0, 4.8, 6.3, 7.4], "optB88-vdW": [-0.76, 1.02, 4.6, 6.1, 7.3], "RPBE": [-0.65, 1.1, 3.8, 5.5, 6.7], "bonds_at_the_saddle": "N–H 1.45 Å", "log10_prefactor": 15.1}, {"step": "NHNH* → 2 NH*", "times": "6", "rev-vdW-DF2": [-2.44, 0.22, 11.5, 11.9, 12.1], "r²SCAN+rVV10": [-2.61, 0.25, 11.3, 11.7, 12.0], "optB88-vdW": [-2.48, 0.2, 11.8, 12.1, 12.3], "RPBE": [-2.42, 0.23, 11.4, 11.8, 12.1], "bonds_at_the_saddle": "N–N 1.80 Å", "log10_prefactor": 13.9}, {"step": "C2* → 2 C*", "times": "6", "rev-vdW-DF2": [0.13, 1.78, -5.2, -2.0, 0.3], "r²SCAN+rVV10": [0.1, 1.82, -5.6, -2.3, 0.1], "optB88-vdW": [0.21, 1.78, -5.1, -1.9, 0.4], "RPBE": [0.35, 1.74, -4.7, -1.5, 0.7], "bonds_at_the_saddle": "C–C 2.06 Å", "log10_prefactor": 13.7}, {"step": "NH* → H* + N*", "times": "12", "rev-vdW-DF2": [-0.2, 1.16, 2.6, 4.5, 5.9], "r²SCAN+rVV10": [-0.25, 1.21, 2.1, 4.1, 5.5], "optB88-vdW": [-0.2, 1.22, 2.0, 4.0, 5.4], "RPBE": [-0.2, 1.19, 2.4, 4.3, 5.7], "bonds_at_the_saddle": "N–H 1.30 Å", "log10_prefactor": 14.8}, {"step": "C* + N* → CN*", "times": "12", "rev-vdW-DF2": [0.51, 1.96, -7.7, -4.1, -1.5], "r²SCAN+rVV10": [0.58, 2.09, -9.1, -5.2, -2.5], "optB88-vdW": [0.52, 1.95, -7.5, -4.0, -1.4], "RPBE": [0.43, 1.84, -6.4, -3.0, -0.6], "bonds_at_the_saddle": "C–N 1.88 Å", "log10_prefactor": 13.2}, {"step": "CN* + H* → HCN*", "times": "12", "rev-vdW-DF2": [0.12, 1.24, 0.5, 2.8, 4.4], "r²SCAN+rVV10": [0.18, 1.32, -0.4, 2.1, 3.8], "optB88-vdW": [0.11, 1.25, 0.4, 2.7, 4.3], "RPBE": [0.08, 1.24, 0.5, 2.8, 4.4], "bonds_at_the_saddle": "C–H 1.65 Å", "log10_prefactor": 13.7}, {"step": "HCN* → HCN(g)", "times": "12", "rev-vdW-DF2": [3.36, 3.36, -18.3, -12.1, -7.8], "r²SCAN+rVV10": [3.65, 3.65, -21.4, -14.7, -10.0], "optB88-vdW": [3.23, 3.23, -16.9, -11.0, -6.8], "RPBE": [2.58, 2.58, -9.9, -5.2, -1.9], "log10_prefactor": 17.4}, {"step": "2 H* → H2*, with no saddle by assumption", "times": "6", "values": "as above"}, {"step": "H2* → H2(g)", "times": "6", "values": "as above"}]}]}, "competing_reactions": {"fastest_steps_of_each_reactant_and_ligand": {"Mo(CH2CHCH2)4*": [{"step": "Mo(CH2CHCH2)4* → Mo(CH2CHCH2)3(CH2CHCH)* + H*", "values": "as above"}, {"step": "Mo(CH2CHCH2)4* → Mo(CH2CHCH2)3* + CH2CHCH2*", "rev-vdW-DF2": [-4.38, 0.66, 5.3, 6.6, 7.6], "r²SCAN+rVV10": [-4.62, 0.64, 5.5, 6.8, 7.8], "optB88-vdW": [-4.08, 0.55, 6.5, 7.6, 8.4], "RPBE": [-3.48, 0.44, 7.7, 8.6, 9.3], "bonds_at_the_saddle": "Mo–C 2.67 Å", "log10_prefactor": 12.5}, {"step": "Mo(CH2CHCH2)4* + H* → Mo(CH2CHCH2)3* + CH3CHCH2*", "note": "Its top isn't a converged saddle, but is held where a learned potential's was. In DFT further bonds parted beyond its top.", "rev-vdW-DF2": [-3.68, -3.5, -0.4, 1.8], "r²SCAN+rVV10": [-3.83, 1.67, -4.3, -1.0, 1.3], "optB88-vdW": [-3.47, 1.55, -3.0, 0.0, 2.2], "RPBE": [-3.0, 1.36, -1.0, 1.7, 3.6], "log10_prefactor": 13.7}, {"step": "Mo(CH2CHCH2)4* → Mo(CH2CHCH2)4(g)", "rev-vdW-DF2": [2.42, 2.42, -12.2, -7.2, -3.6], "r²SCAN+rVV10": [2.95, 2.95, -17.9, -11.8, -7.6], "optB88-vdW": [2.16, 2.16, -9.5, -4.9, -1.7], "RPBE": [0.26, 0.26, 10.7, 11.8, 12.5], "log10_prefactor": 14.1}], "N2H4*": [{"step": "N2H4* → 2 NH2*", "rev-vdW-DF2": [-2.65, 0.28, 11.2, 11.6, 11.9], "r²SCAN+rVV10": [-2.78, 0.39, 10.0, 10.7, 11.1], "optB88-vdW": [-2.7, 0.24, 11.6, 12.0, 12.2], "RPBE": [-2.57, 0.27, 11.3, 11.7, 12.0], "bonds_at_the_saddle": "N–N 1.79 Å", "log10_prefactor": 14.1}, {"step": "N2H4* → NH2NH* + H*", "values": "as above"}, {"step": "N2H4* → N2H4(g)", "rev-vdW-DF2": [1.73, 1.73, -0.6, 2.5, 4.6], "r²SCAN+rVV10": [1.88, 1.88, -2.1, 1.2, 3.5], "optB88-vdW": [1.71, 1.71, -0.3, 2.6, 4.7], "RPBE": [0.91, 0.91, 8.2, 9.7, 10.7], "log10_prefactor": 17.7}], "CH2CHCH2*": [{"step": "CH2CHCH2* → CH2CHCH* + H*", "values": "as above"}]}, "the_precursor_alone": {"about": "One dose and purge of the precursor on the clean face at 400 °C, in rev-vdW-DF2's simulation.", "gases_given_off_less_taken_up_per_nm2": {"H2(g)": 12, "Mo(CH2CHCH2)4(g)": -1.2}, "left_on_each_nm2": {"C2*": 6.6, "C*": 0.89}, "one_of_its_routes": "Mo(CH2CHCH2)4(g) → Mo(s) + 10 H2(g) + 6 C2*", "steps": [{"step": "Mo(CH2CHCH2)4(g) → Mo(CH2CHCH2)4*", "values": "as above"}, {"step": "Mo(CH2CHCH2)4* → Mo(CH2CHCH2)3(CH2CHCH)* + H*", "values": "as above"}, {"step": "Mo(CH2CHCH2)3(CH2CHCH)* → Mo(CH2CHCH2)3* + CH2CHCH*", "values": "as above"}, {"step": "Mo(CH2CHCH2)3* → Mo(CH2CHCH2)2* + CH2CHCH2*", "values": "as above"}, {"step": "Mo(CH2CHCH2)2* → Mo(CH2CHCH2)(CH2CHCH)* + H*", "values": "as above"}, {"step": "Mo(CH2CHCH2)(CH2CHCH)* → Mo(CH2CHCH2)* + CH2CHCH*", "values": "as above"}, {"step": "Mo(CH2CHCH2)* → Mo* + CH2CHCH2*", "values": "as above"}, {"step": "CH2CHCH2* → CH2CHCH* + H*", "times": "2", "values": "as above"}, {"step": "CH2CHCH* → CHCHCH* + H*", "times": "4", "values": "as above"}, {"step": "CHCHCH* → C2H2* + CH*", "times": "4", "values": "as above"}, {"step": "C2H2* → CHC* + H*", "times": "4", "values": "as above"}, {"step": "CHC* → C2* + H*", "times": "4", "values": "as above"}, {"step": "CH* → C* + H*", "times": "4", "values": "as above"}, {"step": "2 C* → C2*", "times": "2", "values": "as above"}, {"step": "2 H* → H2*, with no saddle by assumption", "times": "10", "values": "as above"}, {"step": "H2* → H2(g)", "times": "10", "values": "as above"}, {"step": "Mo* → Mo(s)", "values": "as above"}]}, "by_thermodynamics": {"about": "Each reactant's most favourable overall reaction by itself or with the film, whatever its rate, among the calculated solids and this network's gases, by rev-vdW-DF2's free energy at 300 °C.", "Mo(CH2CHCH2)4": {"reaction": "23 Mo(s) + Mo(CH2CHCH2)4(g) → 12 Mo2C(s) + 10 H2(g)", "electronic energy, and free energy at 200, 300 and 400 °C with each gas at 1 bar, in eV": {"rev-vdW-DF2": [-7.78, -15.34, -16.41, -17.52], "r²SCAN+rVV10": [-6.24, -13.8, -14.87, -15.99], "optB88-vdW": [-7.06, -14.62, -15.69, -16.8], "RPBE": [-4.87, -12.42, -13.49, -14.61]}, "agreement": "The functionals agree on the sign at 300 °C, where they differ by up to 2.92 eV, or 19% of its mean size."}, "N2H4": {"reaction": "4 Mo(s) + N2H4(g) → 2 Mo2N(s) + 2 H2(g)", "electronic energy, and free energy at 200, 300 and 400 °C with each gas at 1 bar, in eV": {"rev-vdW-DF2": [-2.49, -3.43, -3.52, -3.62], "r²SCAN+rVV10": [-2.29, -3.23, -3.32, -3.42], "optB88-vdW": [-2.59, -3.53, -3.63, -3.73], "RPBE": [-1.28, -2.22, -2.32, -2.42]}, "agreement": "The functionals agree on the sign at 300 °C, where they differ by up to 1.31 eV, or 41% of its mean size."}}, "decomposition_in_the_gas": {"method": "Single points in Gaussian bases in our DFT code, on PBE0-D3(BJ) structures, for the single steps that a search with the learned potential OrbMol-v2 found likeliest. Saddles have transition-state theory's rates, and bonds that break without one a ceiling, from rejoining at every collision. The rates are for 10 Pa of the vapour in 100 Pa of N2, and are forward ones alone, so less is lost where the products rejoin. Surfaces, chains and routes of several steps aren't counted, and can be far faster. Against 5 measured rates of silanes' and aluminium alkyls' eliminations at high pressure, the rates were off by a mean factor of 18.1 in ωB97M-V, 19.8 in PBE0-D3(BJ) and 86.0 in r²SCAN-D4. As free-energy barriers, in ωB97M-V, 8 differences between them of over 0.2 eV (0.68 on average) were 29% off, and 100% had the right sign. So ωB97M-V missed our pass mark (tenfold, with differences under 50% off and 85% right in sign). No transition metal's rate was checked, nor the slowing at low pressure. These rates aren't in the simulation.", "Mo(CH2CHCH2)4": {"fastest_at_400_°C": "Mo(CH2CHCH2)4 → Mo(CH2CHCH2)3 + CH2CHCH2", "doubts": ["Some of these results are doubtful; see the notes after them."], "log10 of a ceiling on the calculated channels' forward rate per second at 200, 300 and 400 °C": {"ωB97M-V": [0.5, 4.2, 6.1], "PBE0-D3(BJ)": [1.8, 5.1, 6.3], "r²SCAN-D4": [3.1, 5.7, 6.5], "ωB97M(2)": [-4.4, 0.2, 3.4], "CCSD(T)": [-3.0, 1.3, 4.3]}, "notes_on_the_results": {"doubts": ["ωB97M-V's energy of Mo(CH2CHCH2)4 → Mo(CH2CHCH2)3 + CH2CHCH2 is 32 kJ/mol below CCSD(T)'s 255 (both electronic), so the main value is unsure.", "The energy of Mo(CH2CHCH2)4 → Mo(CH2CHCH2)3 + CH2CHCH2 by ωB97M(2) lies 44 kJ/mol outside the other functionals' 199 to 223 (all electronic). Either side may be wrong."]}}, "N2H4": {"fastest_at_400_°C": "N2H4 → 2 NH2", "doubts": ["The total lacks N2H4 → NHNH + H2, which has no rate but may be faster."], "log10 of a ceiling on the calculated channels' forward rate per second at 200, 300 and 400 °C": {"ωB97M-V": [-16.7, -11.6, -8.0], "PBE0-D3(BJ)": [-16.1, -11.1, -7.6], "r²SCAN-D4": [-13.5, -9.0, -5.9], "ωB97M(2)": [-16.8, -11.7, -8.1], "CCSD(T)": [-15.6, -10.7, -7.3]}}}}, "simulated_growth": {"about": "Simulated every 25 °C. Growth is the metal's atoms a nm² in the last cycle, and counts from 0.15. It's unlimited, as in chemical vapour deposition, if it's over 30 or if a dose of the precursor by itself still deposits over a quarter as much after 200 to 1,900 s of it, on the shared steps, which lack any traps or routes that this cycle's add. That deposit may then still be changing, by tenfold or more. What one reactant deposits otherwise is named at about that share, and etching is a net loss of the metal. Such rates assume an endless supply of gas. Self-limited growth needn't be saturated, since the cycle may clear the residues that stop a reactant by itself. A window is where growth is self-limited, the metal's share of the deposit is within 9 at.% of the film's, the precursor doesn't go on depositing with its residues, and no foreign solid is named. One is named only if it's favoured at the end of every dose (in unlimited growth, of the precursor's), among the elements and the incomplete set of compounds, nearly all binary, that were calculated. The face also has to hold over one atom a nm² of each of its foreign elements, even if only in whole ligands, so a solid may be favoured within a window too. Of several, the one that gains most for each of its atoms is named, though another may be more stable. All four functionals put every checked deposition from a halide, a carbonyl or RuO4 too far uphill, by about half of its enthalpy's mean size, so a lack of growth, or etching, may be false even where they agree.", "doubt": "As the precursor lands, a ligand already lets go of much of its hold on the metal, so its binding includes that, and its first barriers aren't those of the whole molecule. Whether a search finds such a form is partly chance, and can make similar precursors' binding differ by over 2 eV. The precursor's carbon has no sink in the model's main runs, so any that stays shuts the face, and limits the growth by assumption. A lack of deposition by the precursor alone, or a window's upper end, is therefore no sign that it's stable. In the other limit, if its carbon can also become graphite with no barrier, which may be too easy, the precursor alone first goes on depositing at 225 °C in rev-vdW-DF2. Only bare C atoms and chains become graphite, so any other fragments can jam the face, and delay that by over 100 K. Near or below the simulated amounts of CN*, NH* and N*, DFT's layers rebuild the face or react, so their saturation is unsure, and a real face may go on reacting.", "rev-vdW-DF2": {"outcomes": {"50 °C": "no growth of Mo, with solid C favoured", "75 to 125 °C": "no growth of Mo, with solid MoN favoured", "150 to 300 °C": "no growth of Mo, with solid C favoured", "325 to 375 °C": "no growth of Mo, with solid MoC favoured", "400 °C": "no growth of Mo, with solid C favoured", "425 °C": "self-limited growth, with solid C favoured", "450 to 650 °C": "self-limited growth, with solid MoC favoured"}, "°C": [100, 150, 200, 250, 300, 350, 400], "Mo in a cycle": [0, 0, 0, 0, 0, 0, 0.093], "Mo from the precursor alone, with no sink for its carbon": [0, 0, 0, 0, 0, 0, 0], "Mo from the precursor alone, if its residues can form solids, and its carbon graphite, with no barrier": [0, 0, 0.084, 1.9, 22, 280, 2600], "C left in broken ligands by its first dose": [3.5, 3.6, 4.3, 13, 14, 14, 14], "at_400_°C_where_the_cycles_give_no_growth": {"left_on_each_nm2": {"N*": 9.2, "CN*": 5.4, "C2*": 1.4, "C*": 0.61}, "most_limiting_step": "HCN* → HCN(g), in the dose and purge of N2H4. Its barrier on the bare face is 3.36 eV. Made ten times faster both ways, it raises the growth a few cycles later from 0.093 to 0.25, the most of 30 tried that pile up no residue. Over the last 20 of 200 more cycles the mean growth is 0.25 with that haste, and 0.093 without."}}, "r²SCAN+rVV10": {"outcomes": {"50 to 325 °C": "no growth of Mo, with solid C favoured", "350 to 400 °C": "no growth of Mo, with solid MoN favoured", "425 to 450 °C": "no growth of Mo, with solid MoC favoured", "475 to 650 °C": "self-limited growth, with solid MoC favoured"}, "°C": [100, 150, 200, 250, 300, 350, 400], "Mo in a cycle": [0, 0, 0, 0, 0, 0, 0], "Mo from the precursor alone, with no sink for its carbon": [0, 0, 0.027, 0, 0, 0, 0], "Mo from the precursor alone, if its residues can form solids, and its carbon graphite, with no barrier": [0, 0, 0.06, 0.4, 4.0, 46, 490], "C left in broken ligands by its first dose": [3.8, 4.1, 4.9, 7.4, 14, 14, 14], "at_400_°C_where_the_cycles_give_no_growth": {"left_on_each_nm2": {"N*": 11, "CN*": 7.1}, "most_limiting_step": "HCN* → HCN(g), in the dose and purge of N2H4. Its barrier on the bare face is 3.65 eV. Made ten times faster both ways, it raises the growth a few cycles later from 0.0022 to 0.0071, the most of 29 tried that pile up no residue. Over the last 20 of 200 more cycles the mean growth is 0.0071 with that haste, and 0.0022 without."}}, "optB88-vdW": {"outcomes": {"50 to 300 °C": "no growth of Mo, with solid C favoured", "325 °C": "no growth of Mo, with solid MoN favoured", "350 to 400 °C": "no growth of Mo, with solid C favoured", "425 to 450 °C": "self-limited growth, with solid C favoured", "475 to 600 °C": "self-limited growth, with solid MoC favoured", "625 to 650 °C": "self-limited growth, with solid Mo2C favoured"}, "°C": [100, 150, 200, 250, 300, 350, 400], "Mo in a cycle": [0, 0, 0, 0, 0, 0.0083, 0.12], "Mo from the precursor alone, with no sink for its carbon": [0.0094, 0, 0, 0, 0, 0, 0], "Mo from the precursor alone, if its residues can form solids, and its carbon graphite, with no barrier": [0.022, 0.072, 1.7, 22, 380, 4200, 31000], "still_changing_in_the_last_cycle": "75 °C", "C left in broken ligands by its first dose": [4.6, 5.9, 12, 13, 14, 14, 14], "at_400_°C_where_the_cycles_give_no_growth": {"left_on_each_nm2": {"N*": 8.6, "CN*": 5.0, "C*": 0.85}, "most_limiting_step": "HCN* → HCN(g), in the dose and purge of N2H4. Its barrier on the bare face is 3.23 eV. Made ten times faster both ways, it raises the growth a few cycles later from 0.12 to 0.48, the most of 31 tried that pile up no residue. Over the last 20 of 200 more cycles the mean growth is 0.48 with that haste, and 0.12 without."}}, "RPBE": {"outcomes": {"50 to 425 °C": "no growth of Mo, with solid C favoured", "450 to 525 °C": "no growth of Mo, with solid Mo2C favoured", "550 to 650 °C": "self-limited growth, with solid Mo2C favoured"}, "°C": [100, 150, 200, 250, 300, 350, 400], "Mo in a cycle": [0, 0, 0, 0, 0, 0, 0.0067], "Mo from the precursor alone, with no sink for its carbon": [0, 0, 0, 0, 0, 0, 0], "Mo from the precursor alone, if its residues can form solids, and its carbon graphite, with no barrier": [0.081, 0.13, 0.21, 0.32, 0.45, 0.63, 0.85], "C left in broken ligands by its first dose": [7.8, 7.1, 7.8, 9.0, 11, 11, 11], "at_400_°C_where_the_cycles_give_no_growth": {"left_on_each_nm2": {"N*": 8.0, "C2*": 5.1, "C*": 0.95}, "most_limiting_step": "N2H4* → NH2NH* + H*, in the dose and purge of N2H4. Its barrier on the bare face is 0.69 eV. Made ten times faster both ways, it raises the growth a few cycles later from 0.0067 to 0.024, the most of 31 tried that pile up no residue. Over the last 20 of 200 more cycles the mean growth is 0.024 with that haste, and 0.0067 without."}}, "rev-vdW-DF2, if every adsorbate crowds every other": {"50 to 200 °C": "no growth of Mo, with solid MoN favoured", "225 to 400 °C": "no growth of Mo, with solid C favoured", "425 to 475 °C": "no growth of Mo, with solid Mo2N favoured", "500 °C": "self-limited growth, with solid C favoured", "525 to 575 °C": "self-limited growth, with solid Mo2N favoured", "600 to 650 °C": "self-limited growth"}}, "one_simulated_cycle": {"about": "Cycle 38 of rev-vdW-DF2's simulation at 425 °C, on each nm². Only the largest amounts are given.", "doses": [{"dose": "Mo(CH2CHCH2)4", "gases_given_off_less_taken_up": {"H2(g)": 2.0, "N2(g)": 1.1, "Mo(CH2CHCH2)4(g)": -0.21, "HCN(g)": 0.17}, "left_after_its_purge": {"N*": 8.3, "C2*": 4.0, "CN*": 2.4, "C*": 1.2}}, {"dose": "N2H4", "gases_given_off_less_taken_up": {"H2(g)": 17, "N2H4(g)": -8.9, "N2(g)": 6.6, "HCN(g)": 2.3}, "left_after_its_purge": {"N*": 8.5, "CN*": 4.6, "C2*": 1.8, "C*": 0.91}}]}, "simulated_window_up_to_400_°C": {"rev-vdW-DF2": "none", "r²SCAN+rVV10": "none", "optB88-vdW": "none", "RPBE": "none", "agreement": "No functional has one.", "rev-vdW-DF2, if every adsorbate crowds every other": "none", "rev-vdW-DF2, if the steps whose tops weren't found have no barrier": "none"}}